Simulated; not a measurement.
{"formula": "Y2Si2O7", "space_group": "P2_1/c", "property": "point defect", "of": {"defect": "P on Si's site"}, "method": {"name": "HSE06 supercell at one k-point, with the atoms held where r²SCAN left them after a search in PBEsol, and corrected for its size", "program": "VASP 6.6.1, with our DFT code for the band gap and the permittivities, and pydefect 0.10.1 for the correction", "known_error": "Twenty donors' levels were 0.13 eV from measured ones on average, but the eight deeper than 0.1 eV were 0.3 off and the worst 1.2."}, "notes": ["Charges from +1 to −3 were calculated, in a supercell of 88 atoms whose images lie 10.4 Å apart. There, at one mean-value k-point, away from Γ, VASP relaxed 18 defect structures with PBEsol, and then, with r²SCAN, the best at each charge that the defect held. A relaxation stops, often at its first step in the second functional, once it is predicted to gain under 4 meV more in the first or 8 meV in the second, and that gain is counted. One that runs out of steps may have up to 50 meV left. The size correction (after Kumagai and Oba) uses a static permittivity of 8.5 to 10.3 by axis.", "VASP then ran HSE06 on six of the defect's structures and on the perfect cell, with the atoms held. Those are the states that were stable in r²SCAN or might become so, and the hybrid hasn't tested any other charge. The valence-band top is the perfect cell's highest level, moved by r²SCAN's step from its k-point to the true top, and the gap of 6.7 eV is HSE06's by our DFT code.", "Only the nearest neighbours are listed, so longer bonds may be left out.", "The remaining notes are on the crystal's structure and ground state.", "The gap in r²SCAN is typically 20 to 30% too narrow, by our tests."], "caution": "Some of these results are doubtful; see the notes after them.", "values": {"host_band_gap_eV": 6.73, "stable_charges": [1, -1, -3], "transition_levels": [{"charges": "+1/-1", "above_valence_band_eV": 5.28, "below_conduction_band_eV": 1.45}, {"charges": "-1/-3", "above_valence_band_eV": 6.44, "below_conduction_band_eV": 0.29}]}, "structure": {"cell": {"a": 4.701, "b": 10.852, "c": 5.595, "beta": 96.09}, "sites": [["Y", "4e", 0.388, 0.1507, 0.5927], ["Si", "4e", 0.1405, 0.6118, 0.3566], ["O", "2a", 0, 0, 0], ["O", "4e", 0.1178, 0.2019, 0.2512], ["O", "4e", 0.2946, 0.5513, 0.135], ["O", "4e", 0.3771, 0.6823, 0.5399]], "relaxed_in": "r²SCAN", "starting_structure": "a calculated one from the Materials Project"}, "ground_state": {"method": "r²SCAN", "program": "our DFT code", "energy_above_hull_meV_per_atom": 0, "magnetic_order": "none"}, "notes_on_the_results": {"notes": ["As the Fermi level rises through the gap, the defect's charge goes from +1 to −1, then −3. (+1/−1) lies 5.28 eV above the valence-band top and 1.45 eV below the conduction-band bottom. It takes more than one electron at once (negative U), and there the charge 0 lies 1.24 eV higher. (−1/−3) lies 6.44 eV above the valence-band top and 0.29 eV below the conduction-band bottom. It takes more than one electron at once (negative U), and there the charge −2 lies 0.47 eV higher.", "Counting from the valence-band top, the study from r²SCAN's energies, in the same gap, has (+1/−1) at 5.13 eV; (−1/−3) at 6.32 eV.", "At a charge of +1, it has 4 O at 1.54 Å, where Si had 4 O at 1.63 Å. At a charge of −1, it has 3 O at 1.58 to 1.65 Å, where Si had 4 O at 1.63 Å (of which 1 O is now 3.29 Å away), and lies 1.2 Å off the site, and one O atom has moved 0.8 Å off its site. At a charge of −3, it has 2 O at 1.69 Å, where Si had 4 O at 1.63 Å (of which 2 O are now 2.34 to 2.70 Å away), and lies 0.6 Å off the site, and 2 O atoms have moved 1.0 to 1.2 Å off their sites.", "That near the conduction-band bottom, and at so high a charge, (−1/−3) may not lie in the gap at all, given the error of the correction for the cell's size.", "HSE06 often makes so wide a gap too narrow, by a few tenths of an eV or, in the widest, by over 2 eV, so levels may lie further from one edge or both than is given, and one just inside the true gap may be missed.", "Another form of this crystal is 1 meV per atom lower, so this one may be unstable to a distortion that this supercell can't hold."]}, "run_times": {"this_property": ["Our DFT code, r²SCAN single point (22 atoms, 40 k-points): 12 s on 4 vCPUs (Intel Xeon 6975P-C).", "Our DFT code, HSE06 single point with band energies (22 atoms, 20 k-points, bands at 3 k-points): 71 s on 16 vCPUs (AMD EPYC).", "Our DFT code, r²SCAN single point with band energies (22 atoms, 72 k-points, bands at 4 k-points): 15 s on 4 vCPUs (AMD EPYC).", "Our DFT code, r²SCAN DFPT Γ-point phonons, permittivity and Born charges with their ground state (22 atoms, 40 k-points, further k-points of its own for the field's response): 2.4 min on 4 vCPUs (Intel Xeon 6975P-C).", "pydefect, finite-size charge corrections, 29 runs: 2 to 6 s each on 4 vCPUs (AMD EPYC), summing to 90 s.", "Its runs, timed or not, include those on the perfect crystal, and the semilocal search for the defect's structures."]}}